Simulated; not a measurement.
{"formula": "SrAuScS3", "space_group": "P2_1/m", "property": "lattice thermal conductivity", "of": {"temperature_K": 600}, "method": {"name": "the phonons' Boltzmann equation with three-phonon, four-phonon and isotope scattering but none by electrons, and wave-like tunnelling between branches, on forces from r²SCAN", "program": "The DFT code, phono3py 4.13 and FourPhonon 1.3, with our own scripts for the force constants", "known_error": "In our test of r²SCAN near 300 K on 7 crystals with such strongly damped phonons, it was typically a factor of 1.4 from the measured value, and mostly too low. None of those was a metal or a magnet, or held hydrogen."}, "notes": ["The crystal is taken as perfectly ordered, and any mixing of its elements on one kind of site, as in a solid solution, would usually lower the conductivity, and greatly if their masses differ widely.", "The conductivity is a mean over directions, for the perfect lattice as it is at 0 K, whether or not that survives to this temperature.", "The force constants were fitted to the forces in 118 randomly displaced supercells, without the long-range forces of Born charges, which need a gap.", "In r²SCAN the crystal has no gap, or one of under 0.1 eV. Heat that electrons carry, which is most of a good metal's, is left out, and so is their scattering of phonons. In our test, InAs, InSb and black phosphorus, whose calculated gaps are under 0.1 eV, came within 13% of their measured conductivities. Cu, TiC and θ-TaN came within 15% of the lattice's part in published calculations that have that scattering, but W was 4 times as high. Al was about 2 to 3.5 times as high as published even without it. TiN, HfN, TaC and NbC, which were checked for their high values, were 4 to 9 times as high as published lattice parts.", "The strongest bonds set the cubic forces' share, which says little of a loosely held atom.", "The carriers' medians are weighted by the heat that each mode carries, and that of the free path needn't be the product of the other two. These medians follow whichever modes still carry the heat, so more scattering can raise them.", "The carriers' speed along a direction is only its part that way, and the figures that name no direction are of the mean.", "Branches are counted from the lowest at each wavevector.", "The phonons' mesh has 735 wavevectors, and a listed mode's share of the heat is that of all its equivalent wavevectors together. The modes nearest Γ also stand for the longer waves that the mesh misses, so their shares, and those of the lowest frequencies, depend on the mesh. The four-phonon rates are sampled at random, so the lifetime and share of a mode that is scattered mostly that way can be far off.", "Tunnelling between branches is in the conductivity, and is left out of the shares of the heat and of the medians.", "An element's sites are numbered in the order in which the structure lists them.", "The heat capacity and the diffusivity too are the vibrations' alone.", "The supercells' electrons are smeared by 0.2 eV, which weakens any anomaly that comes from the Fermi surface.", "Wavevectors q are in the reciprocal axes of the conventional cell.", "The values leave out spin–orbit coupling.", "The remaining notes are on the crystal's structure and ground state.", "The ground state's two gaps alone don't show whether spin–orbit coupling has inverted the bands."], "caution": "Some of these results are doubtful; see the notes after them.", "values": {"conductivity_W_per_m_K": 1.1, "conductivity_by_axis_W_per_m_K": {"a": 0.61, "b": 2.1, "c": 0.5}, "isotopically_pure_conductivity_W_per_m_K": 1.1, "conductivity_in_100_nm_grains_W_per_m_K": 0.98, "conductivity_by_axis_within_one_100_nm_grain_W_per_m_K": {"a": 0.56, "b": 1.9, "c": 0.45}, "frequency_below_which_heat_is_carried_in_100_nm_grains_cm-1": {"50%": 62, "90%": 200}, "percent_of_heat_by_the_lowest_three_branches_in_100_nm_grains": 46, "lattice_thermal_diffusivity_mm2_per_s": 0.57, "isochoric_heat_capacity_MJ_per_m3_K": 1.85, "heat_carriers": {"median_free_path_nm": 4.3, "median_speed_km_per_s": 1.7, "median_lifetime_ps": 2.4, "percent_of_heat_capacity_that_carries_half_the_heat": 3.5}, "heat_carriers_along_the_best_direction": {"median_speed_km_per_s": 1.6, "median_lifetime_ps": 2.3, "percent_of_heat_capacity_that_carries_half_the_heat": 3.1}, "heat_carriers_along_the_worst_direction": {"median_speed_km_per_s": 1.1, "median_lifetime_ps": 4.3, "percent_of_heat_capacity_that_carries_half_the_heat": 0.48}, "frequency_below_which_heat_is_carried_cm-1": {"50%": 56, "90%": 193}, "percent_of_heat_by_frequency_cm-1": {"0 to 50": 46, "50 to 100": 26, "100 to 150": 13, "150 to 200": 6, "200 to 250": 4, "250 to 300": 3, "over 300": 2}, "percent_of_heat_by_branch": {"1": 14, "2": 17, "3": 19, "4": 7, "5": 6, "6": 3, "7 to 36": 34}, "modes_that_carry_the_most_heat": [{"branch": 3, "at": "q = (0, 1/15, 0)", "equivalent_wavevectors": 2, "frequency_cm-1": 27, "speed_km_per_s": 3.8, "lifetime_ps": 19, "percent_of_heat": 2.7}, {"branch": 1, "at": "q = (0, 0, 1/7)", "equivalent_wavevectors": 2, "frequency_cm-1": 10, "speed_km_per_s": 1.7, "lifetime_ps": 62, "percent_of_heat": 1.6}, {"branch": 3, "at": "q = (0, 1/15, 1/7)", "equivalent_wavevectors": 4, "frequency_cm-1": 30, "speed_km_per_s": 3.2, "lifetime_ps": 7.5, "percent_of_heat": 1.3}, {"branch": 2, "at": "q = (0, 0, 1/7)", "equivalent_wavevectors": 2, "frequency_cm-1": 11, "speed_km_per_s": 2.2, "lifetime_ps": 28, "percent_of_heat": 1.2}, {"branch": 1, "at": "q = (1/7, 0, 0)", "equivalent_wavevectors": 2, "frequency_cm-1": 12, "speed_km_per_s": 1.9, "lifetime_ps": 30, "percent_of_heat": 1.1}, {"branch": 1, "at": "q = (1/7, 1/15, −1/7)", "equivalent_wavevectors": 4, "frequency_cm-1": 19, "speed_km_per_s": 2.3, "lifetime_ps": 12, "percent_of_heat": 1.0}, {"branch": 2, "at": "q = (0, 1/15, 0)", "equivalent_wavevectors": 2, "frequency_cm-1": 17, "speed_km_per_s": 2.8, "lifetime_ps": 13, "percent_of_heat": 1.0}, {"branch": 2, "at": "q = (1/7, 1/15, 0)", "equivalent_wavevectors": 4, "frequency_cm-1": 18, "speed_km_per_s": 1.8, "lifetime_ps": 16, "percent_of_heat": 0.9}], "heat_capacity_weighted_anharmonic_linewidth_percent_of_frequency": 5.7, "cubic_forces_at_classical_thermal_displacements_percent_of_harmonic": 28, "four_phonon_percent_of_heat_carrying_phonons_scattering": 23, "tunnelling_percent_of_conductivity": 24}, "structure": {"cell": {"a": 7.937, "b": 3.82, "c": 9.042, "beta": 106.28}, "sites": [["Sr", "2e", 0.2051, 0.25, 0.2212], ["Au", "2e", 0.1205, 0.25, 0.536], ["Sc", "2e", 0.6764, 0.25, 0.1602], ["S", "2e", 0.1056, 0.25, 0.8586], ["S", "2e", 0.5562, 0.25, 0.8631], ["S", "2e", 0.6839, 0.25, 0.4508]], "relaxed_in": "r²SCAN", "starting_structure": "a calculated one from the Open Quantum Materials Database"}, "ground_state": {"method": "r²SCAN", "program": "dft", "energy_above_hull_meV_per_atom": 95, "magnetic_order": "none"}, "notes_on_the_results": {"notes": ["The conductivity would be 25% higher without four-phonon scattering, and 1% lower in the relaxation-time approximation.", "Our own correction for the longest sound waves, which phono3py's mesh samples poorly, gives 6% of the conductivity.", "The grains' walls are taken to scatter every phonon. The conductivity in grains includes 0.25 W/(m K) of tunnelling, which was calculated again with the walls' scattering added to the modes' widths. The values by axis within one grain include tunnelling.", "Tunnelling isn't calculated again for the mean values without four-phonon scattering and with one isotope of each element, but is held at 0.25 W/(m K).", "By the fitted force constants, the lowest optical mode at Γ is 28 cm⁻¹, with 40% of its kinetic energy on Sr, 34% on Au and 18% on S; and the lowest mode of the waves that double the cell, at q = (1/2, 0, 1/2), is 20 cm⁻¹, with 75% of its kinetic energy on Au and 18% on S (12% on S3). Under 40 cm⁻¹ the fit can be off by tens of cm⁻¹, and can hide a weak instability. A mode can be low because its atoms are heavy, so these shares needn't show which atom is held most loosely.", "At 600 K its phonons are strongly damped. Heat then also shifts their frequencies, which is left out, and can change the value by a third or more.", "A separate calculation of its harmonic spectrum, by frozen waves, found no imaginary mode at its own wavevectors.", "The remaining notes are on the crystal's structure and ground state.", "The crystal's relaxation moved far from the starting structure.", "The ground state's bands, in r²SCAN, touch or overlap only slightly, and that functional can close a real gap."]}, "run_times": {"this_property": ["Drawing of randomly displaced supercells: 1 s on 4 vCPUs (AMD EPYC).", "r²SCAN single point, 122 runs: from 13 s (36 atoms, 3×3×3 k-mesh) to 2.4 min (60 atoms, 40 k-points) on 16 vCPUs, summing to 82 min.", "phono3py and FourPhonon, phonon Boltzmann transport with three-phonon scattering and randomly sampled four-phonon processes, after a fit of force constants to given forces (12 atoms, 735 three-phonon q-points): 4.3 min on 16 vCPUs (AMD EPYC).", "Together these used 23 vCPU-hours."]}}